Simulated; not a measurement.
{"formula": "CaCu6Ga6", "space_group": "Immm", "property": "electric field gradients and quadrupole couplings", "method": {"name": "r²SCAN", "program": "dft", "known_error": "In our tests on 74 crystals, 83 quadrupole couplings of various elements lay typically 10% from the measured ones, and within 25% four times in five, though small ones can be far off."}, "notes": ["The gradients are for atoms at rest. Vzz is the tensor's principal value of largest size. A coupling is the size of eQVzz/h, for the isotope's tabulated quadrupole moment Q (Stone, IAEA, INDC(NDS)-0833, 2021). A site's number counts its element's sites in the structure's order."], "caution": "Some of these results are doubtful; see the notes after them.", "structure": {"cell": {"a": 5.063, "b": 8.508, "c": 8.679}, "sites": [["Ca", "2a", 0, 0, 0], ["Cu", "4h", 0, 0.2651, 0.5], ["Cu", "8k", 0.25, 0.25, 0.25], ["Ga", "4g", 0, 0.3474, 0], ["Ga", "4i", 0, 0, 0.3489], ["Ga", "4j", 0.5, 0, 0.1975]], "relaxed_in": "r²SCAN", "starting_structure": "a calculated one from the Alexandria database"}, "values": {"sites": {"Ca": {"Vzz_1e21_V_per_m2": -0.79, "asymmetry": 0.02, "isotope": "43Ca", "quadrupole_coupling_size_MHz": 0.776, "highest_NQR_line_MHz": 0.166}, "Cu1": {"Vzz_1e21_V_per_m2": 2.32, "asymmetry": 0.77, "Vzz_axis": "along b", "isotope": "63Cu", "quadrupole_coupling_size_MHz": 12.3, "highest_NQR_line_MHz": 6.74}, "Cu2": {"Vzz_1e21_V_per_m2": 1.98, "asymmetry": 0.98, "isotope": "63Cu", "quadrupole_coupling_size_MHz": 10.5, "highest_NQR_line_MHz": 6.05}, "Ga1": {"Vzz_1e21_V_per_m2": -5.49, "asymmetry": 0.43, "isotope": "69Ga", "quadrupole_coupling_size_MHz": 22.7, "highest_NQR_line_MHz": 11.7}, "Ga2": {"Vzz_1e21_V_per_m2": 6.69, "asymmetry": 0.26, "isotope": "69Ga", "quadrupole_coupling_size_MHz": 27.7, "highest_NQR_line_MHz": 14.0}, "Ga3": {"Vzz_1e21_V_per_m2": 7.21, "asymmetry": 0.86, "isotope": "69Ga", "quadrupole_coupling_size_MHz": 29.8, "highest_NQR_line_MHz": 16.6}}}, "ground_state": {"method": "r²SCAN", "program": "dft", "energy_above_hull_meV_per_atom": 0, "magnetic_order": "none"}, "notes_on_the_results": {"notes": ["At Cu1, a coarser mesh of k-points changes the gradient by 8%.", "At Cu2, a coarser mesh of k-points changes the gradient by 8%.", "By Löwdin's projections, Cu1's d orbitals hold 9.72 electrons, and dxy + dx²−y² − (dxz + dyz)/2 − dz² is +0.01, with z along the axis of Vzz; Cu2's d orbitals hold 9.72 electrons, and dxy + dx²−y² − (dxz + dyz)/2 − dz² is +0.02, with z along the axis of Vzz. These counts move charge from anions to cations, so they compare only between sites with like neighbours, and to about 0.03 electron. A positive imbalance makes Vzz more positive, but uneven p orbitals, which aren't counted, often outweigh it.", "At Ca, Ga1, Ga2 and Ga3, a coarser mesh of k-points may change the gradient by up to a quarter, or by 0.04 × 10²¹ V/m² where it is small.", "Where the asymmetry is near 1, Vzz's sign and axis say little."]}, "run_times": {"this_property": ["r²SCAN single point with electric field gradients, 2 runs (13 atoms): 13 s (500 k-points) and 31 s (1,215 k-points) on 16 vCPUs (AMD EPYC).", "r²SCAN single point (13 atoms, 500 k-points): 19 s on 16 vCPUs (AMD EPYC).", "Together these used 17 vCPU-minutes."]}}